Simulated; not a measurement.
{"formula": "Pd2Pt4In2B", "space_group": "I4/mmm", "property": "plasma frequency and Fermi velocity", "method": {"name": "r²SCAN", "program": "The DFT code and BoltzTraP2 26.3.1", "known_error": "In our tests on 28 metals, its plasma frequencies missed the measured ones by 13% in the median and were mostly too high, most of all in the magnets Fe and FeSn, at 1.7 and 2.6 times the measured."}, "notes": ["BoltzTraP2 interpolated the bands from 349 irreducible k-points. The sums over the Fermi surface are at 300 K, without spin–orbit coupling. The plasma frequency is Drude's, unscreened. All electrons are taken to have one mean free path λ, which isn't calculated. Correlations that make electrons heavier are left out."], "structure": {"cell": {"a": 5.742, "c": 8.378}, "sites": [["Pd", "4e", 0, 0, 0.2555], ["Pt", "8h", 0.2556, 0.2556, 0], ["In", "4d", 0, 0.5, 0.25], ["B", "2a", 0, 0, 0]], "relaxed_in": "r²SCAN", "starting_structure": "a calculated one from the Alexandria database"}, "values": {"plasma_frequency_eV": 3.98, "rms_fermi_velocity_1e5_m_per_s": 5.58, "resistivity_times_mean_free_path_1e-16_ohm_m2": 18.4, "lowest_plasma_frequency_eV": 3.64, "highest_plasma_frequency_eV": 4.59, "resistivity_times_mean_free_path_along_best_axis_1e-16_ohm_m2": 13.6, "resistivity_times_mean_free_path_along_worst_axis_1e-16_ohm_m2": 22.4}, "ground_state": {"method": "r²SCAN", "program": "dft", "energy_above_hull_meV_per_atom": 0, "magnetic_order": "none"}, "notes_on_the_results": {"notes": ["The plasma frequency is 3.64 eV in the ab plane and 4.59 along c, with a root mean square of 3.98. On their own k-mesh, these sums have 0.30 states per eV and atom at the Fermi level.", "The resistivity times λ is 22.4 × 10⁻¹⁶ Ω m² in the ab plane and 13.6 along c, with a harmonic mean of 18.4."]}, "run_times": {"this_property": ["r²SCAN single point with band energies (9 atoms, 7×7×7 k-mesh, bands at 59 k-points): 17 s on 4 vCPUs (AMD EPYC).", "r²SCAN single point with band energies, 4 runs (9 atoms, 7×7×7 k-mesh): from 9 s (bands at 349 k-points) to 17 s (bands at 320 k-points) on 16 vCPUs (AMD EPYC), summing to 53 s.", "BoltzTraP2, band interpolation and Boltzmann transport, 3 runs (9 atoms, 5 bands): from 7 s (59 irreducible k-points) to 11 s (349 irreducible k-points) on 4 vCPUs (AMD EPYC), summing to 28 s.", "Together these used 17 vCPU-minutes."]}}